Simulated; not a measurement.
{"formula": "ScMgCo4", "space_group": "F-43m", "property": "surface energy and work function", "of": {"face": "(1 1 1)", "terminations": ["Co, with Sc at 0.49 Å beneath it as cut", "Mg, with 3 Co at 1.49 Å beneath it as cut"]}, "method": {"name": "r²SCAN on a slab", "program": "dft", "known_error": "In our r²SCAN tests on four faces of Fe and Ni, work functions were 0.25 to 1.0 eV too low, and Fe's mean surface energy matched measurement; other magnets' are untested."}, "notes": ["The slab was started in the crystal's magnetic order, and no other was tried at the face.", "The surface stress is rough: in our test on one face of a metal, it went from 0.8 to 1.9 N/m with the mesh and the thickness.", "The moments are sizes, for each element's outermost atoms, however deep those lie. Each is within a sphere whose radius is about 0.4 of its atom's shortest bond, so a change in that bond at the face changes the value by that alone.", "The cut breaks 29.4 Mg–Co (2.84 Å), 14.7 Co–Co (2.43 Å), 14.7 Sc–Co (2.84 Å) and 14.7 Sc–Mg (2.97 Å) bonds per nm², for the two new faces together.", "The slab's two sides differ, so its energy and stress are their means, and any pair of numbers is in the order of the terminations.", "The slab is bare and stoichiometric. A learned potential (PET-OMat) chose its cut and starting positions, from which r²SCAN relaxed it, with its middle held. A reconstruction may have been missed, and no other thickness was tried.", "The remaining notes are on the crystal's structure and ground state.", "r²SCAN can give a metal moments that are too large, or that the real one lacks, and can choose the wrong order."], "values": {"mean_surface_energy_J_per_m2": 1.97, "work_function_eV": [3.48, 3.14], "mean_tensile_surface_stress_averaged_over_directions_N_per_m": 1.9, "outer_atoms_move_out_from_slab_middle_A": [{"Co": -0.19}, {"Mg": -0.08}], "moment_within_spheres_of_topmost_atoms_μB": [{"Co": 1.94, "Sc": 0.41}, {"Co": 1.8, "Sc": 0.42}], "their_moment_within_spheres_in_the_crystal_μB": [{"Co": 1.75, "Sc": 0.42}, {"Co": 1.75, "Sc": 0.42}]}, "structure": {"cell": {"a": 6.86}, "sites": [["Sc", "4a", 0, 0, 0], ["Mg", "4c", 0.25, 0.25, 0.25], ["Co", "16e", 0.6252, 0.6252, 0.6252]], "relaxed_in": "r²SCAN", "starting_structure": "a calculated one from the Open Quantum Materials Database", "slab": {"atoms": 18, "thickness_A": 11.9, "surface_cell": {"a": 4.85, "b": 4.85, "gamma": 120.0}}}, "ground_state": {"method": "r²SCAN", "program": "dft", "energy_above_hull_meV_per_atom": 0, "magnetic_order": "ferromagnetic"}, "notes_on_the_results": {"notes": ["Another cut of this face gives 1.95 J/m², as the mean of its two sides."]}, "run_times": {"this_property": ["The learned potential PET-OMat, first guess at the structure, which DFT may not use (6 atoms): 12 s on 4 vCPUs (AMD EPYC).", "The learned potential PET-OMat, screening and relaxations of candidate slabs, 3 runs (at most 96 atoms): from 42 s (1 face) to 1.8 min (7 faces) on 16 vCPUs, summing to 3.2 min.", "r²SCAN relaxation in a fixed cell, 6 runs (spin-polarised, cell with vacuum): from 28 s (18 atoms, 64 k-points, 4 steps) to 5.4 min (36 atoms, 40 k-points, 5 steps) on 16 vCPUs, summing to 15 min.", "r²SCAN single point, 8 runs (spin-polarised): from 31 s (18 atoms, 144 k-points, cell with vacuum) to 6.5 min (36 atoms, 84 k-points, cell with vacuum) on 16 vCPUs, summing to 29 min.", "r²SCAN single point, 3 runs (6 atoms, spin-polarised): from 4.0 min (2,448 k-points) to 7.6 min (2,592 k-points) on 4 vCPUs (Intel Xeon), summing to 16 min.", "Together these used 14 vCPU-hours.", "These runs were for 6 cuts of its faces together."]}}